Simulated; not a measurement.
{"formula": "MgTiRuRh", "space_group": "F-43m", "property": "relaxed structure and formation energy", "method": {"name": "r²SCAN", "program": "dft", "known_error": "On alloys and other crystals with few anions or none in our tests, it missed measured formation enthalpies by 0.05 eV per atom and volumes by 1.5% on average. Its competing phases and elements may have used any of our builds. Put on one zero, their energies agreed within 0.13 meV per atom in nine of ten, but about one magnetic run in fifty ended in another state."}, "notes": ["A learned potential took the relaxation's first steps, and DFT finished it. No distortion of lower symmetry was looked for, except any that an order of spins or orbitals brings, so the crystal may be unstable against one.", "The hull is built from a list of measured and predicted phases of these elements, in the same method. Most of those were relaxed by a learned potential and then loosely by DFT, which in a few left the potential's cell as it was.", "In our tests the cohesive energies of 22 transition metals missed by 0.4 eV per atom on average, and a compound carries its elements' errors in proportion.", "The states at the Fermi level are averaged over about 0.1 eV.", "Our list of phases has no other structure of this formula, so none was compared."], "structure": {"cell": {"a": 6.141}, "sites": [["Mg", "4a", 0, 0, 0], ["Ti", "4b", 0.5, 0.5, 0.5], ["Ru", "4c", 0.25, 0.25, 0.25], ["Rh", "4d", 0.75, 0.75, 0.75]], "relaxed_in": "r²SCAN", "before_relaxation": {"source": "a calculated one from the Alexandria database", "space_group": "F-43m", "cell": {"a": 6.183}, "sites": [["Mg", "4a", 0, 0, 0], ["Ti", "4b", 0.5, 0.5, 0.5], ["Ru", "4c", 0.25, 0.25, 0.25], ["Rh", "4d", 0.75, 0.75, 0.75]]}}, "values": {"formation_energy_eV_per_atom": -0.593, "energy_above_hull_meV_per_atom": 85, "cohesive_energy_eV_per_atom": 5.13, "band_gap_eV": 0.0, "states_at_fermi_level_per_eV_per_atom": 0.61, "unenhanced_sommerfeld_coefficient_mJ_per_K2_per_mol_of_atoms": 1.44, "density_g_per_cm3": 7.92, "volume_Å3_per_atom": 14.47, "magnetic_order": "none", "dimensions_of_bonding": 3, "is_polar": false, "nearest_neighbours_Å": {"Mg–Rh": 2.66, "Mg–Ru": 2.66, "Ti–Ru": 2.66}, "neighbours": {"Mg": "4 Ru at 2.66 Å, 4 Rh at 2.66 Å and 6 Ti at 3.07 Å", "Ti": "4 Ru at 2.66 Å, 4 Rh at 2.66 Å and 6 Mg at 3.07 Å", "Ru": "4 Mg at 2.66 Å, 4 Ti at 2.66 Å and 6 Rh at 3.07 Å", "Rh": "4 Mg at 2.66 Å, 4 Ti at 2.66 Å and 6 Ru at 3.07 Å"}, "lowest_mixture_of_other_formulas": [{"formula": "TiRu", "space_group": "Pm-3m", "share_of_atoms": 0.375, "formation_energy_eV_per_atom": -0.839, "structure_is_from": "the Materials Project"}, {"formula": "Mg2TiRh3", "space_group": "Cmmm", "share_of_atoms": 0.375, "formation_energy_eV_per_atom": -0.755, "structure_is_from": "Alexandria"}, {"formula": "Mg2Rh", "space_group": "I4/mmm", "share_of_atoms": 0.188, "formation_energy_eV_per_atom": -0.429, "structure_is_from": "the Materials Project"}, {"formula": "Ru", "share_of_atoms": 0.062}], "energy_above_that_mixture_meV_per_atom": 85}, "notes_on_the_results": {"notes": ["The formation energy is relative to hcp Mg, ω-Ti (lower in r²SCAN than its usual form), hcp Ru and fcc Rh.", "No lower state came from starting with parallel or opposed spins."]}, "run_times": {"relaxation_and_ground_state": ["The learned potential PET-MAD, first guess at the structure, which DFT may not use (4 atoms): 12 s on 4 vCPUs (AMD EPYC).", "r²SCAN single point, 12 runs: from 3 s (4 atoms, 8×8×8 k-mesh, light settings) to 14 s (8 atoms, 256 k-points, spin-polarised, light settings) on 4 vCPUs (AMD EPYC), summing to 92 s.", "r²SCAN relaxation, 2 runs (4 atoms, 4 steps): 8 s (9×9×9 k-mesh) and 16 s (15×15×15 k-mesh) on 4 vCPUs (AMD EPYC).", "r²SCAN single point with band energies (4 atoms, 9×9×9 k-mesh, bands at 132 k-points): 8 s on 4 vCPUs (AMD EPYC).", "Together these used 9.1 vCPU-minutes."]}}